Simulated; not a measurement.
{"property": "capture of carriers at a defect's level", "host": "zinc-blende GaP", "formula": "GaP", "space_group": "F-43m", "defect": "Au on a site of Ga", "symbol": "Au_Ga", "level": "(-1/-2)", "series": ["Capture at the levels of Au_Ga in zinc-blende GaP", "Capture at the (-1/-2) level of Au_Ga in zinc-blende GaP, alone and with a neighbouring defect", "Capture at the (-1/-2) level of defects on a site of Ga in zinc-blende GaP", "Capture at the (-1/-2) level of Au on a cation's site, in several hosts"], "method": "Every value is calculated by DFT, and not measured, in our plane-wave PAW DFT code. Each is under its method's name: the screened hybrid HSE06; DD-r²SCAN, which is r²SCAN with a share of 1/ε∞ = 0.107 of unscreened exact exchange; the middle-range hybrid HISS; or plain r²SCAN, whose gap is too narrow. The cell has 216 sites, on r²SCAN's lattice, with one mean-value k-point and smooth cutoffs centred on 330 eV (HSE06 and HISS) and 420 eV (DD-r²SCAN and r²SCAN). Each charge's start came from a search of many sites, shapes and spins in r²SCAN and HSE06. HSE06 relaxed those starts. To find two states that a downhill path joins, one charge's structure is then given the other charge and relaxed. Each method relaxed both states at those spins, and followed each along the line through the minima, with closed shells kept unpolarised. Lower electronic states were searched for at both minima's structures, and not at the other points. The points take a looser SCF tolerance than the default, which moved a test's energy by under 0.2 meV. Where the carrier leaves its orbital on the defect, the difference of the two curves is extended as a straight line. Levels have Kumagai and Oba's correction (Phys. Rev. B 89, 195205), and count from that method's own band edges. The ions beyond the cell are added, as a second vibration that a point charge displaces, to the relaxation energies, Huang–Rhys factors, light, barriers and cross-sections. Cross-sections follow Alkauskas, Yan and Van de Walle (Phys. Rev. B 90, 075202), on each method's anharmonic curves. All take HSE06's electron–phonon coupling with the bands within 26 meV of the edge, uncorrected for the cell's charge, and a point charge's Sommerfeld factor at HSE06's harmonic mean mass. That analysis is by our own code. There is no spin–orbit coupling, dispersion term, vibrational entropy or narrowing of the gap by vibrations.", "lab_check": {"result": "This kind missed most of the marks that were set before it was compared with measurements. Only its levels passed. The figures are HSE06's, mostly for Si, Ge and GaN, and no gate oxide or silicon nitride was checked.", "levels": "Passed in HSE06 and DD-r²SCAN, and missed in the other two. 55 of 57 were found, and missed by 0.13 eV on average (10% of the gap), and by up to 0.67. DD-r²SCAN's missed by 0.13, HISS's by 0.18 and r²SCAN's by 0.28. Differences within a host missed by 0.14 eV, which is 90% of their mean size, though those over 0.2 eV had the right sign in 93% of pairs. The only three in oxides (Ga₂O₃ and ZnO) were all about 0.4 eV too shallow (34 to 71% of their depth). HSE06's gaps of GaN and AlN are 8% too narrow, and the other hybrids' 5 to 16% too wide. Oxides' gaps may be further off.", "relaxation_energies": "Missed. 20 were too large by 0.17 eV on average (53% of the measured mean), as an offset and not a factor, and the other hybrids' were larger still. In GaN about 0.07 eV of that comes from how the measured ones are defined. Changes within a host were good to 28%, and those over 0.1 eV had the right sign in 96% of pairs. Ten phonon energies were 37% too low, largely as they leave out the ions beyond the cell.", "light": "Missed. All 16 energies were too low, by 0.45 eV on average (17%; DD-r²SCAN's missed by 12% and HISS's by 11%) and by up to 1.3 in ZnO, though changes over 0.2 eV within a host all had the right sign. Ten widths in GaN were within 11% on average, but their order was unreliable.", "cross_sections": "Missed badly. 30 of 44 got a value. The 16 that release under three times their relaxation energy were off by a median factor of 10, and by up to 10⁵. The other 14 were off by a median factor of about 6,000, and by up to 10¹⁰ or more, nearly all too low, as were all 7 at attractive centres.", "barriers": "Missed. The cross-sections' own had a value for only 11, which missed by 0.02 eV on average, or as much as their size. Of the 16 classical barriers on the curves, 8 were under 0.1 eV, and the rest were 0.12 to 2.3 eV. So a high barrier or a small cross-section here doesn't show that the real capture is slow."}, "known_error": "A random sample, of 69 levels of 25 defects, was repeated in HSE06 in a cell about twice as large, at one k-point. In gaps over 2 eV the levels moved by 0.3% of the gap on average, the relaxation energies by 1.5% of their mean and the barriers by 5% of theirs. In narrower gaps those were 1.3%, 7% and 27%, the last mostly in a few cases. Cross-sections typically moved under twofold, but at worst by over 10⁵ (in Ge). By the later, fuller set of those repeats, about one in nine distances between the minima, and one in seven Huang–Rhys factors, moved by 10% or more. Searching 26 crossings in all coordinates changed their barriers by about 20% of their mean, and lowered 5 by over 0.1 eV. In a small cell, VASP's HSE06 repeated 172 sums of the two relaxation energies to 0.3% of their mean in the wider gaps, and to 0.5% in the narrower. In one more it ended in another electronic state, and was 55% higher. A barrier that rests on an extended curve is rough. Searching 47 defects again, with three times the random moves, found a state that was over 0.1 eV lower at 5 of their 154 stable charges (3%), all in oxides.", "definitions": "Q is the mass-weighted distance along the straight line from the higher charge's minimum (x = 0) to the lower's (x = 1). A charge's relaxation energy is its energy at the other's structure above its own minimum. Its phonon energy is from the cell's curvature along Q about that minimum, and its Huang–Rhys factor counts the phonons in its relaxation. A barrier on the curves is the least classical energy at which the two states meet, with the carrier at its band's edge. Tunnelling or a crossing off the line can make a real activation energy far lower, and a repulsive centre's field adds to it. Marcus's is (released − λ)²/4λ, for the mean relaxation energy λ, where the two are within twofold. A capture is inverted if it releases more than the final charge's relaxation energy. Light's energies are vertical ones, between the level and that band's edge. They're given where they lie in the gap and both charges keep the carrier on the defect, and don't show that it glows. A width is at half height, for a Gaussian. It takes one vibration along the line for all those in the cell, and so is narrower than they would give wherever soft and stiff ones both take part. A cross-section is for direct capture by many phonons alone, into one final structure, and is the coefficient over √(3kT/m), with the density-of-states mass. It leaves out capture through excited or hydrogen-like states, other vibrations, Auger capture and light, so a real one can be far larger. The carrier is taken to be in its band, though many oxides trap holes by themselves. A host's atom between the sites, with an empty site beside it, has sometimes just swung aside by about 1 Å, with its bonds whole. A small v is a vacancy.", "notes_with_values_in_HSE06_unless_they_name_another_method": ["Some of these results are doubtful; see the notes after them."], "band_gap_eV": {"HSE06": 2.26, "DD-r²SCAN": 2.35, "HISS": 2.54, "r²SCAN": 1.85}, "level_above_valence_band_eV": {"HSE06": 1.02, "DD-r²SCAN": 1.07, "HISS": 1.18, "r²SCAN": 0.84}, "distance_between_the_minima_u½Å": {"HSE06": 2.06, "DD-r²SCAN": 2.01, "HISS": 2.07, "r²SCAN": 1.89}, "longest_move_of_an_atom_Å": {"HSE06": 0.08, "DD-r²SCAN": 0.07, "HISS": 0.08, "r²SCAN": 0.07}, "part_of_each_relaxation_energy_from_ions_beyond_the_cell_eV": 0.02, "states": [{"charge": -1, "net_spin_μB": 1, "structure_in_HSE06": "One Au lies on a 4-fold site of Ga, with 4 P at 2.40 to 2.43 Å.", "relaxation_energy_eV": {"HSE06": 0.15, "DD-r²SCAN": 0.14, "HISS": 0.16, "r²SCAN": 0.12}, "phonon_energy_meV": {"HSE06": 16, "DD-r²SCAN": 16, "HISS": 16, "r²SCAN": 15}, "Huang_Rhys_factor": {"HSE06": 8.4, "DD-r²SCAN": 8.1, "HISS": 9.0, "r²SCAN": 7.0}}, {"charge": -2, "net_spin_μB": 0, "structure_in_HSE06": "One Au lies on a 4-fold site of Ga, with 4 P at 2.40 Å.", "relaxation_energy_eV": {"HSE06": 0.15, "DD-r²SCAN": 0.14, "HISS": 0.16, "r²SCAN": 0.13}, "phonon_energy_meV": {"HSE06": 16, "DD-r²SCAN": 16, "HISS": 16, "r²SCAN": 16}, "Huang_Rhys_factor": {"HSE06": 8.4, "DD-r²SCAN": 8.0, "HISS": 8.9, "r²SCAN": 7.1}}], "electron_capture": {"reaction": "Au_Ga(-1) + e⁻ → Au_Ga(-2)", "centre": "repulsive", "energy_released_eV": {"HSE06": 1.24, "DD-r²SCAN": 1.28, "HISS": 1.36, "r²SCAN": 1.01}, "barrier_on_the_curves_eV": {"HSE06": "over 2.5", "DD-r²SCAN": "over 2.5", "HISS": "over 2.5", "r²SCAN": 1.9}, "Marcus's_barrier_eV": {"HSE06": 2.02, "DD-r²SCAN": 2.25, "HISS": 2.21, "r²SCAN": 1.56}, "emitted_light_eV": {"HSE06": 1.09, "DD-r²SCAN": 1.14, "HISS": 1.2, "r²SCAN": 0.88}, "its_width_at_0_K_eV": {"HSE06": 0.13, "DD-r²SCAN": 0.13, "HISS": 0.14, "r²SCAN": 0.12}, "absorbed_light_that_frees_the_carrier_eV": {"HSE06": 1.39, "DD-r²SCAN": 1.43, "HISS": 1.53, "r²SCAN": 1.13}, "doubts_on_the_cross_section": "In HSE06 the capture releases over three times its relaxation energy, where one vibration gives far too little, and other routes usually take over.", "direct_multiphonon_cross_section_at_300_K_cm²": {"HSE06": "under 1e-24", "DD-r²SCAN": "under 1e-24", "HISS": "under 1e-24", "r²SCAN": "under 1e-24"}, "in_HSE06": {"coupling_eV_per_u½Å": 0.0046, "coupling_taken_at": "Au_Ga(-2)", "Sommerfeld_factor_at_300_K": 0.027}}, "hole_capture": {"reaction": "Au_Ga(-2) + h⁺ → Au_Ga(-1)", "centre": "attractive", "energy_released_eV": {"HSE06": 1.02, "DD-r²SCAN": 1.07, "HISS": 1.18, "r²SCAN": 0.84}, "barrier_rests_on_an_extended_curve_in": "HSE06, DD-r²SCAN, HISS and r²SCAN", "barrier_on_the_curves_eV": {"HSE06": 1.34, "DD-r²SCAN": 1.59, "HISS": 1.64, "r²SCAN": 1.1}, "Marcus's_barrier_eV": {"HSE06": 1.27, "DD-r²SCAN": 1.49, "HISS": 1.59, "r²SCAN": 1.01}, "emitted_light_eV": {"HSE06": 0.87, "DD-r²SCAN": 0.93, "HISS": 1.02, "r²SCAN": 0.71}, "its_width_at_0_K_eV": {"HSE06": 0.13, "DD-r²SCAN": 0.13, "HISS": 0.14, "r²SCAN": 0.12}, "absorbed_light_that_frees_the_carrier_eV": {"HSE06": 1.16, "DD-r²SCAN": 1.22, "HISS": 1.34, "r²SCAN": 0.96}, "doubts_on_the_cross_section": "In HSE06 the capture releases over three times its relaxation energy, where one vibration gives far too little, and other routes usually take over. An attractive centre often captures much faster through its hydrogen-like states.", "direct_multiphonon_cross_section_at_300_K_cm²": {"HSE06": "under 1e-24", "DD-r²SCAN": "under 1e-24", "HISS": "under 1e-24", "r²SCAN": 2.6e-23}, "in_HSE06": {"coupling_eV_per_u½Å": 0.016, "coupling_taken_at": "Au_Ga(-1)", "Sommerfeld_factor_at_300_K": 14.0}}, "agreement_between_methods": {"the_level_lies": {"in the gap's lower half": "HSE06, DD-r²SCAN, HISS and r²SCAN"}, "the_lower_barrier_on_the_curves_is": {"the hole's": "HSE06, DD-r²SCAN, HISS and r²SCAN"}, "the_electron's_capture_is": {"inverted": "HSE06, DD-r²SCAN, HISS and r²SCAN"}, "the_hole's_capture_is": {"inverted": "HSE06, DD-r²SCAN, HISS and r²SCAN"}, "range_of_λ_among_the_hybrids_as_percent_of_its_mean": 12}, "atoms_in_HSE06": {"orbital_that_takes_the_carrier": "By Löwdin's projections at x = 0.5 and one k-point, which can make like atoms differ, it has 30% on P4 (mostly p), 18% on Au1 (mostly d), 8% on P2 (mostly p) and 7% on P1 (mostly p), and 7% on the half of the atoms that is furthest from the defect.", "bonds_and_near_distances_that_change_most_Å_from_-1_to_-2": ["Ga3–P4 2.352 → 2.308", "Ga4–P4 2.352 → 2.308", "P2–Ga1 2.348 → 2.308", "P1–Ga2 2.347 → 2.308", "Ga5–P4 2.333 → 2.307", "P4–Au1 2.426 → 2.402"], "columns": "atom | place at x = 0, in Å from the defect's middle | move to x = 1, in Å | moments at x = 0 and 1, in μB | Bader charges likewise", "nearest_atoms": ["Au1 | 0.00 0.00 0.00 | -0.04 -0.04 0.04 | 0.24 0.00 | -0.20 -0.26", "P1 | 1.31 -1.49 -1.34 | 0.03 0.07 -0.01 | 0.07 0.00 | -0.76 -0.78", "P2 | 1.31 1.34 1.50 | 0.03 0.01 -0.07 | 0.07 0.00 | -0.76 -0.78", "P3 | -1.45 1.36 -1.36 | 0.03 -0.01 0.01 | 0.02 0.00 | -0.80 -0.78", "P4 | -1.36 -1.42 1.42 | -0.06 -0.01 0.01 | 0.24 0.00 | -0.66 -0.78", "Ga1 | 2.64 2.66 0.08 | 0.03 0.02 0.01 | 0.02 0.00 | 0.96 0.96", "Ga2 | 2.64 -0.08 -2.66 | 0.03 -0.01 -0.01 | 0.02 0.00 | 0.96 0.96", "Ga3 | -2.73 -2.74 0.03 | -0.03 -0.01 0.05 | 0.02 0.00 | 0.96 0.96", "Ga4 | -2.73 -0.03 2.75 | -0.03 -0.05 0.01 | 0.02 0.00 | 0.96 0.96", "Ga5 | -0.03 -2.77 2.77 | -0.06 0.02 -0.02 | 0.01 0.00 | 0.96 0.96"]}, "curves_in_HSE06": {"columns": "x | Q in u½Å | the cell's energy in eV above its own minimum, of Au_Ga(-1) | of Au_Ga(-2). Brackets mark a point that the curve leaves out, as one charge's electrons are changing their state there or before it, and a dash one that wasn't obtained.", "points": ["-4.64 | -9.55 | 2.586 | 3.600", "-3.37 | -6.94 | 1.392 | 2.231", "-2.19 | -4.52 | 0.597 | 1.222", "-1.06 | -2.18 | 0.140 | 0.519", "0.00 | 0.00 | 0.000 | 0.125", "0.25 | 0.51 | 0.008 | 0.071", "0.50 | 1.03 | 0.031 | 0.032", "0.75 | 1.54 | 0.070 | 0.008", "1.00 | 2.06 | 0.124 | 0.000", "2.05 | 4.23 | (0.308) | 0.143", "3.15 | 6.49 | – | 0.605", "4.26 | 8.77 | – | 1.404", "5.42 | 11.15 | – | 2.602"]}, "repeats": {"HSE06_in_64_sites_at_one_k_point": {"level_above_valence_band_eV": 1.09, "distance_u½Å": 1.64, "relaxation_energies_eV": [0.13, 0.14], "barriers_eV": {"electron": 2.34}, "sum_of_that_cell's_own_two_relaxation_energies_at_those_structures_eV": {"HSE06 in our DFT code": 0.199, "HSE06 in VASP 6.6.1, at 600 eV": 0.208, "the RPA on HSE06's orbitals, in our DFT code, for which one k-point is rough, above all in a narrow gap": 0.183}}, "HSE06_in_512_sites_at_one_k_point": {"level_above_valence_band_eV": 1.0, "distance_u½Å": 2.24, "relaxation_energies_eV": [0.15, 0.15], "barriers_eV": {"electron": "over 2.5"}, "cross_sections_at_300_K_cm²": {"electron": "under 1e-24", "hole": "under 1e-24"}}}, "host_crystal": {"primitive_cell_Å": ["2.7260 -2.7260 0.0000", "-2.7260 0.0000 -2.7260", "2.7260 2.7260 0.0000"], "supercell_matrix": [[-3, -6, -3], [-3, 0, 3], [-3, 0, -3]], "nearest_image_Å": 16.4, "means_over_directions_in_r²SCAN": {"optical_permittivity": 9.38, "static_permittivity": 11.4, "mean_longitudinal_optical_phonon_meV": 49}, "masses_of_one_band_and_valley_in_HSE06": {"electron": {"density_of_states": 0.38, "harmonic_mean": 0.3}, "hole": {"density_of_states": 0.66, "harmonic_mean": 0.23}}}, "notes_on_the_results": {"notes_with_values_in_HSE06_unless_they_name_another_method": ["In this host bonds that should be equal can come out slightly unequal. "]}, "run_times": ["HSE06 relaxation and search for lower electronic states in our DFT code, 3 runs (216 atoms): 23 to 39 s each on one H200.", "HSE06 in our DFT code: both charges' relaxations, the points of both curves, and the searches for lower electronic states, 3 runs (64 to 512 atoms): 61 to 1,911 s each on one H200.", "HSE06 relaxation of the perfect supercell, and band edges in the primitive cell, in our DFT code, 3 runs (64 to 512 atoms): 9 to 36 s each on one H200.", "HSE06 electron–phonon couplings with the band edges in our DFT code, 2 runs (216 to 512 atoms): 286 to 1,758 s each on one H200.", "DD-r²SCAN in our DFT code: both charges' relaxations, the points of both curves, and the searches for lower electronic states (216 atoms): 426 s on one H200.", "DD-r²SCAN relaxation of the perfect supercell, and band edges in the primitive cell, in our DFT code (216 atoms): 14 s on one H200.", "HISS in our DFT code: both charges' relaxations, the points of both curves, and the searches for lower electronic states (216 atoms): 326 s on one H200.", "HISS relaxation of the perfect supercell, and band edges in the primitive cell, in our DFT code (216 atoms): 50 s on one H200.", "r²SCAN in our DFT code: both charges' relaxations, the points of both curves, and the searches for lower electronic states (216 atoms): 2,231 s on 32 vCPUs (AMD EPYC).", "r²SCAN relaxation of the perfect supercell, and band edges in the primitive cell, in our DFT code (216 atoms): 59 s on 32 vCPUs (Intel Xeon).", "two points in the RPA on HSE06's orbitals in our DFT code, in the small cell, 2 runs (64 atoms): 160 to 251 s each on one H200."]}